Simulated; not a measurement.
{"formula": "Ni2Mn3V(PO4)6", "space_group": "P1", "property": "magnetic ground state among collinear orders", "method": {"name": "r²SCAN+U (U = 2.4 eV on Ni, 1.7 eV on Mn and 1 eV on V)", "program": "dft", "known_error": "On oxides and halides with a U in our tests, it told rightly whether a magnet has a net moment or is an antiferromagnet in 158 of 184, missed measured ordered moments by 0.3 μB on average, and gave an order to 10 of 11 that really have none. Its competing phases and elements may have used any of our builds. Put on one zero, their energies agreed within 0.13 meV per atom in nine of ten, but about one magnetic run in fifty ended in another state."}, "notes": ["The moments are spins alone, and a site's is that within a sphere whose radius is about 0.4 of its atom's shortest bond.", "A label such as Ni1 counts that element's sites, in the structure's order.", "In our tests on oxides, the gap in r²SCAN with a U missed measured ones by 0.5 eV on average, and was about as often too wide as too narrow.", "With a U, an order of the d orbitals can distort a crystal far more than it really does."], "caution": "Some of these results are doubtful; see the notes after them.", "values": {"magnetic_order": "ferrimagnetic", "kind_of_order_is_decided_in_this_method": true, "net_moment_μB_per_formula_unit": 2.0, "magnetisation_T": 0.055, "site_moments_μB": {"Ni1": 1.74, "Ni2": -1.74, "Mn3": 2.59, "Mn2": 3.3, "Mn1": -3.29, "V": -0.81, "O24": 0.04, "O1": 0.04, "O21": 0.03, "O23": -0.04, "O14": -0.04, "O10": -0.03}, "list_of_orders": [{"order": "the ground state's order (spins opposed in none of the Mn3–Ni1 pairs at 2.86 Å, none of the Ni2–V pairs at 2.87 Å, all of the Mn1–Ni1 pairs at 2.89 Å, all of the Mn2–Ni2 pairs at 2.91 Å, all of the Mn3–V pairs at 4.37 Å and all of the Ni1–V pairs at 4.87 Å)", "energy_meV_per_magnetic_atom": -2.3}, {"order": "spins opposed in none of the Mn3–Ni1 pairs at 2.86 Å, all of the Ni2–V pairs at 2.87 Å, all of the Mn1–Ni1 pairs at 2.89 Å, none of the Mn2–Ni2 pairs at 2.91 Å, all of the Mn3–V pairs at 4.37 Å and all of the Ni1–V pairs at 4.87 Å", "energy_meV_per_magnetic_atom": -1.3}, {"order": "spins opposed in none of the Mn3–Ni1 pairs at 2.86 Å, none of the Ni2–V pairs at 2.87 Å, none of the Mn1–Ni1 pairs at 2.89 Å, none of the Mn2–Ni2 pairs at 2.91 Å, all of the Mn3–V pairs at 4.37 Å and all of the Ni1–V pairs at 4.87 Å", "energy_meV_per_magnetic_atom": -1.1}, {"order": "spins opposed in all of the Mn3–Ni1 pairs at 2.86 Å, none of the Ni2–V pairs at 2.87 Å, none of the Mn1–Ni1 pairs at 2.89 Å, all of the Mn2–Ni2 pairs at 2.91 Å, all of the Mn3–V pairs at 4.37 Å and none of the Ni1–V pairs at 4.87 Å", "energy_meV_per_magnetic_atom": -0.9}, {"order": "parallel spins", "energy_meV_per_magnetic_atom": 0}, {"order": "Ni and Mn opposed to V (spins opposed in none of the Mn3–Ni1 pairs at 2.86 Å, all of the Ni2–V pairs at 2.87 Å, none of the Mn1–Ni1 pairs at 2.89 Å, none of the Mn2–Ni2 pairs at 2.91 Å, all of the Mn3–V pairs at 4.37 Å and all of the Ni1–V pairs at 4.87 Å)", "energy_meV_per_magnetic_atom": 0.9}, {"order": "Mn opposed to Ni and V (spins opposed in all of the Mn3–Ni1 pairs at 2.86 Å, none of the Ni2–V pairs at 2.87 Å, all of the Mn1–Ni1 pairs at 2.89 Å, all of the Mn2–Ni2 pairs at 2.91 Å, all of the Mn3–V pairs at 4.37 Å and none of the Ni1–V pairs at 4.87 Å)", "energy_meV_per_magnetic_atom": 1.3}, {"order": "Mn and V opposed to Ni (spins opposed in all of the Mn3–Ni1 pairs at 2.86 Å, all of the Ni2–V pairs at 2.87 Å, all of the Mn1–Ni1 pairs at 2.89 Å, all of the Mn2–Ni2 pairs at 2.91 Å, none of the Mn3–V pairs at 4.37 Å and all of the Ni1–V pairs at 4.87 Å)", "energy_meV_per_magnetic_atom": 2.8}]}, "structure": {"cell": {"a": 8.205, "b": 8.419, "c": 8.422, "alpha": 119.93, "beta": 90.02, "gamma": 118.47}, "sites": [["Ni", "1a", 0, 0, 0], ["Ni", "1a", 0.4991, 0.9918, 0.4964], ["Mn", "1a", 0.135, 0.7087, 0.8563], ["Mn", "1a", 0.3608, 0.2832, 0.6421], ["Mn", "1a", 0.8561, 0.2787, 0.1405], ["V", "1a", 0.6435, 0.7117, 0.3595], ["P", "1a", 0.0443, 0.7781, 0.5355], ["P", "1a", 0.2474, 0.4965, 0.0409], ["P", "1a", 0.4567, 0.213, 0.2543], ["P", "1a", 0.545, 0.7972, 0.7549], ["P", "1a", 0.7475, 0.4922, 0.9559], ["P", "1a", 0.9523, 0.1991, 0.4526], ["O", "1a", 0.0461, 0.8137, 0.7354], ["O", "1a", 0.0846, 0.316, 0.0614], ["O", "1a", 0.1173, 0.1734, 0.4865], ["O", "1a", 0.188, 0.6251, 0.0089], ["O", "1a", 0.2435, 0.9419, 0.5466], ["O", "1a", 0.2586, 0.0552, 0.1005], ["O", "1a", 0.3066, 0.3687, 0.8794], ["O", "1a", 0.3805, 0.8215, 0.8152], ["O", "1a", 0.4085, 0.6707, 0.2406], ["O", "1a", 0.449, 0.1738, 0.4165], ["O", "1a", 0.5115, 0.4463, 0.3337], ["O", "1a", 0.525, 0.5895, 0.7019], ["O", "1a", 0.5634, 0.8326, 0.5887], ["O", "1a", 0.5871, 0.3087, 0.7581], ["O", "1a", 0.6139, 0.1784, 0.1773], ["O", "1a", 0.6726, 0.6019, 0.114], ["O", "1a", 0.7484, 0.984, 0.9171], ["O", "1a", 0.7515, 0.0096, 0.4251], ["O", "1a", 0.8197, 0.3764, 0.9976], ["O", "1a", 0.8883, 0.8169, 0.4948], ["O", "1a", 0.9087, 0.6815, 0.948], ["O", "1a", 0.9375, 0.1644, 0.2501], ["O", "1a", 0.9752, 0.4076, 0.6066], ["O", "1a", 0.9901, 0.5484, 0.3769]], "relaxed_in": "r²SCAN+U (U = 2.4 eV on Ni, 1.7 eV on Mn and 1 eV on V)", "starting_structure": "a calculated one from the Materials Project"}, "ground_state": {"method": "r²SCAN+U", "program": "dft", "energy_above_hull_meV_per_atom": 54}, "notes_on_the_results": {"notes": ["By their coarse meshes of k-points, the list's energies can be several meV off.", "The crystal's relaxation began in space group R3 with 36 atoms in the primitive cell, and didn't keep that symmetry.", "Spins are parallel out to 2.86 Å, and opposed in all of the Mn1–Ni1 pairs at 2.89 Å and in all of the Mn2–Ni2 pairs at 2.91 Å.", "This is the lowest state found from 86 collinear starts. The list's distances and energies, per Ni or Mn or V atom, are from rougher runs with fewer k-points, on the structure relaxed from parallel spins. With the full k-points, and relaxed only where that promised a gain, this state lies 2.3 meV per Ni or Mn or V atom below parallel spins. Relaxing this order promised next to no gain, so its structure is the one to which the parallel start relaxed. In rougher runs, whose k-points may differ, another magnetic order lies only 3.7 meV per Ni or Mn or V atom above the one that is given, and has a gap in r²SCAN+U that is about 0.3 eV wider. The list leaves out further states, from −0.8 up.", "The electrons with a U may settle in several states, and this is the lowest that a search found in this cell. The orbitals with a U have less symmetry than the starting structure, and the atoms were free to follow. A run that starts from free atoms' orbitals, with high parallel spins, ends instead in a metal. That lies 6 meV per atom above the lowest state that a search of the orbitals finds, with both on a starting guess that a learned potential had relaxed and DFT hadn't."]}}